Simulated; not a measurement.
{"formula": "BiSc(BO3)2", "space_group": "R-3", "property": "refractive index and optical absorption", "method": {"name": "r²SCAN with spin–orbit coupling, by independent particles, with the shift that would give HSE06's gap without the coupling, and without excitons, local fields or phonons", "program": "dft", "known_error": "In our tests it missed 15 measured gaps of compounds of Tl, Pb or Bi by 0.4 eV on average, mostly too low, and eight refractive indices were 4% too high."}, "notes": ["Each transition is smeared by 0.1 eV, which limits how well an onset is placed.", "The remaining notes are on the crystal's structure and ground state.", "With spin–orbit coupling a gap in r²SCAN is usually too narrow, so it needn't be nearer the real one than the gap without."], "structure": {"cell": {"a": 4.949, "c": 16.133}, "sites": [["Bi", "3a", 0, 0, 0], ["Sc", "3b", 0, 0, 0.5], ["B", "6c", 0, 0, 0.2438], ["O", "18f", 0.0341, 0.2937, 0.2448]], "relaxed_in": "r²SCAN", "starting_structure": "a calculated one, made by putting other elements into a structure from the Materials Project or the Crystallography Open Database and relaxing it with the learned potential PET-OMat"}, "values": {"refractive_index_at_long_wavelengths": 2.02, "electronic_permittivity": 4.08, "refractive_index_at_589_nm": 2.08, "refractive_index_at_589_nm_by_polarisation": {"across c": 2.1, "along c": 2.02}, "birefringence_at_long_wavelengths": 0.074, "birefringence_at_589_nm": 0.08, "abbe_number": 25, "onset_of_direct_absorption_at_1_per_μm_eV": 4.5, "onset_above_band_gap_eV": 0.16, "onset_of_direct_absorption_at_10_per_μm_eV": 4.53, "direct_absorption_at_589_nm_per_μm": 0, "efficiency_of_an_ideal_solar_cell_0.5_μm_thick_by_direct_absorption_percent": 0.0}, "ground_state": {"method": "r²SCAN", "program": "dft", "energy_above_hull_meV_per_atom": 0, "magnetic_order": "none"}, "notes_on_the_results": {"notes": ["Every transition is moved up by 0.95 eV, which without the coupling would make the least direct gap 5.31 eV, as in HSE06. The coupling narrows r²SCAN's least direct gap by 0.81 eV, to 3.55 eV, which the shift makes 4.50 eV. It narrows r²SCAN's band gap by 0.79 eV, and the same change turns the 5.13 eV in HSE06 into 4.34 eV.", "All polarisations reach 1 per μm together, at 4.50 eV.", "Up to 11 eV, the mean ε₂, smoothed, has peaks of 3.9 at 4.8 eV, 4.2 at 6.1 eV, 5.2 at 7.0 eV and 3.8 at 9.5 eV.", "Without the coupling, by the same functional and shift, absorption would reach 1 per μm at 5.31 eV, which is 0.18 eV above its band gap of 5.13 eV; the spread between polarisations would be 0.14 eV; the index at 589 nm would be 2.03; the Abbe number would be 32.2; a film's efficiency would be 0.0%.", "The remaining notes are on the crystal's structure and ground state.", "Without spin–orbit coupling, a wide gap in r²SCAN of an oxide of Bi is typically within about 10% of the measured edge of absorption."]}, "run_times": {"this_property": ["r²SCAN single point (10 atoms, 98 k-points): 6 s on 4 vCPUs (AMD EPYC).", "HSE06 single point with band energies (10 atoms, 4×4×4 k-mesh, bands at 2 k-points): 12 s on 16 vCPUs (AMD EPYC).", "r²SCAN+SOC single point with band energies (10 atoms, 98 k-points, with a search for the band edges over many further k-points): 8 s on 16 vCPUs (AMD EPYC).", "r²SCAN+SOC single point with independent-particle optics (10 atoms, 196 k-points, 12,544-point k-mesh for the optics, 64 empty bands): 13 min on 32 vCPUs (AMD EPYC).", "r²SCAN single point with independent-particle optics (10 atoms, 196 k-points, 12,544-point k-mesh for the optics, 32 empty bands): 2.2 min on 16 vCPUs (AMD EPYC).", "r²SCAN single point with independent-particle optics (10 atoms, 196 k-points, 32 empty bands): 82 s on 4 vCPUs (AMD EPYC).", "Together these used 7.5 vCPU-hours."]}}